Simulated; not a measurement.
{"material": "amorphous Zr₀.₉La₀.₁O₁.₉₅ on GaN", "family": "amorphous insulators on GaN and silicon carbide", "design": {"channel": "GaN", "host": "Zr", "guest": "La", "share": 0.1, "nitrogen": 0}, "what": "band alignment of amorphous Zr₀.₉La₀.₁O₁.₉₅ on GaN(0001)", "method": "The line-up is the mean of 10 stacks in r²SCAN, and the insulator's edges are the median of 6 vibrating cells in dielectric-dependent PBE0. All were quenched with the learned potential PET-MAD. The channel's edges are HSE06's, with spin–orbit coupling. The code is our DFT code, but for the channel's lattice and spin–orbit shift and the permittivity, which are VASP's. The interfaces are abrupt, with no interlayer. A stack has a gap if r²SCAN gives it over 0.3 eV at its one k-point. The others are averaged in, and the barriers are unsound if they are the majority. The optical permittivity is from r²SCAN in VASP.", "check_against_measurements": {"summary": "Barriers for holes were compared with 18 photoemission values from three groups, mostly of simple oxides on GaN. A change of insulator within one group's values was 0.63 eV off, against 1.03 eV for predicting no change, but among the metal oxides alone it was hardly better than predicting no change. Barriers for electrons failed the same check (1.6 eV off, no better than no change), and oxynitrides, the interface's own dipole and the other properties are unchecked.", "properties": {"barrier for holes": {"bar": "missed, with an error in a change of 0.63 eV, where 0.5 was allowed and predicting no change gives 1.03", "least_change_taken_as_resolved": "0.65 eV"}}, "failed": {"barrier for electrons": "an error in a change of 1.63 eV, against a bar of 0.50 and 1.60 for predicting no change"}}, "known_limit": "Against 12 measured cases on GaN and SiC, ten of this method's conduction edges were within about 0.8 eV, as often high as low. MgO's was about 3 eV too low, and that of an oxide of Al and Ti 1.5 eV too high. So a change in the barrier for electrons between insulators was no better than predicting none.", "caveats": ["By our own rule, a cell is partly crystallised if its cations' strongest Bragg peak is over half a perfect crystal's. Glassy ones have 0.15 to 0.4 of it, and some lie between.", "The hybrid's gaps of these glasses can miss those of real films by about 2 eV either way. Silica's is 9.9 eV against a measured 8.9 (Afanas'ev and Stesmans, 2000), and MgO's barriers on GaN are 2.3 eV for holes and 0.1 for electrons, against a measured 1.2 and 2.8 (Supardan and colleagues, 2019)."], "against_photoemission": "This very pair wasn't compared. In the check's ZrO₂ on GaN, the insulator's conduction edge over the channel's valence edge is 0.32 eV below one group's measured value, and the barrier for holes is 0.75 eV above one group's measured value. This design may miss by another amount.", "percent_of_stacks_with_a_gap": 100.0, "channel_gap_ev": 3.154, "values": {"electron_barrier_ev": 1.278, "hole_barrier_ev": 1.132, "insulator_gap_ev": 5.564, "density_g_cm3": 5.356, "optical_permittivity": 4.471}, "standard_errors_of_sampling": {"electron_barrier_ev": 0.075, "hole_barrier_ev": 0.094, "insulator_gap_ev": 0.111, "density_g_cm3": 0.044, "optical_permittivity": 0.038}, "partly_crystallised_but_counted_with_the_rest": {"stacks": "0 of 10", "cells_of_the_glass": "0 of 6"}, "definitions": "The barrier for holes is the channel's valence edge less the insulator's, and that for electrons is the insulator's conduction edge less the channel's. By our own rule, the glass's valence edge passes over one filled level for every 20 anions, which in oxides usually puts it 0.2 to 0.7 eV under the highest, and with nitrogen can put it further. Its conduction edge passes over up to as many empty levels that are spread over fewer than ten atoms.", "run_times": ["r²SCAN and HSE06 on the channel's crystal in our DFT code (4 atoms): 11 s on 16 vCPUs (Intel Xeon).", "melt, quench and vibrations of the glass with PET-MAD, 6 runs (103 atoms): 1,222 to 3,414 s each on 4 vCPUs (AMD EPYC, Intel Xeon).", "r²SCAN relaxation of the glass in our DFT code, 6 runs (103 atoms): 112 to 885 s each on 16 vCPUs (AMD EPYC, Intel Xeon).", "levels of the glass in our DFT code, once with HSE06 and twice with dielectric-dependent PBE0, 6 runs (103 atoms): 249 to 346 s each on 16 vCPUs (AMD EPYC, Intel Xeon).", "melt and quench of the insulator on the channel with PET-MAD, 10 runs (283 atoms): 774 to 5,680 s each on 16 vCPUs (AMD EPYC, Intel Xeon).", "r²SCAN relaxation of the stack in our DFT code, 10 runs (373 atoms): 333 to 715 s each on 16 vCPUs (AMD EPYC, Intel Xeon)."]}